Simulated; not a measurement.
{"formula": "Mg5PdIn4", "space_group": "P4/mmm", "property": "relaxed structure and formation energy", "method": {"name": "r²SCAN", "program": "dft", "known_error": "On alloys and other crystals with few anions or none in our tests, it missed measured formation enthalpies by 0.05 eV per atom and volumes by 1.5% on average. Its competing phases and elements may have used any of our builds. Put on one zero, their energies agreed within 0.13 meV per atom in nine of ten, but about one magnetic run in fifty ended in another state."}, "notes": ["The hull is built from a list of measured and predicted phases of these elements, in the same method. Most of those were relaxed by a learned potential and then loosely by DFT, which in a few left the potential's cell as it was.", "In our tests the cohesive energies of 22 transition metals missed by 0.4 eV per atom on average, and a compound carries its elements' errors in proportion.", "The states at the Fermi level are averaged over about 0.1 eV.", "A label such as Mg1 counts that element's sites, in the structure's order.", "The formation energy is relative to hcp Mg, fcc Pd (ferromagnetic in r²SCAN, unlike the real metal; the moments lower that metal by about 10 meV per Pd atom) and tetragonal In.", "Our list of phases has no other structure of this formula, so none was compared."], "caution": "Some of these results are doubtful; see the notes after them.", "values": {"formation_energy_eV_per_atom": -0.259, "energy_above_hull_meV_per_atom": 11, "cohesive_energy_eV_per_atom": 2.48, "band_gap_eV": 0.0, "states_at_fermi_level_per_eV_per_atom": 0.38, "unenhanced_sommerfeld_coefficient_mJ_per_K2_per_mol_of_atoms": 0.9, "density_g_per_cm3": 5.38, "volume_Å3_per_atom": 21.22, "magnetic_order": "none", "dimensions_of_bonding": 3, "is_polar": false, "nearest_neighbours_Å": {"Mg–Pd": 2.74, "Mg–In": 3.14}, "neighbours": {"Mg1": "8 In at 3.16 Å and 4 Mg at 3.20 Å [cuboctahedron]", "Mg2": "8 In (4 at 3.14 and 4 at 3.16 Å) and 4 Mg at 3.20 Å [cuboctahedron]", "Mg3": "4 Pd at 2.74 Å, 5 Mg (1 at 3.08 and 4 at 3.20 Å) and 4 In at 3.17 Å", "Pd": "8 Mg at 2.74 Å and 4 Pd at 3.20 Å [distorted cuboctahedron]", "In1": "8 Mg at 3.16 Å and 4 In at 3.20 Å [cuboctahedron]", "In2": "8 Mg (4 at 3.14 and 4 at 3.17 Å) and 4 In at 3.20 Å [cuboctahedron]"}, "shortest_distances_of_other_pairs_Å": {"Pd–In": 3.77}, "lowest_mixture_of_other_formulas": [{"formula": "Mg5Pd2In4", "space_group": "Pbam", "share_of_atoms": 0.471, "formation_energy_eV_per_atom": -0.38, "structure_is_from": "Alexandria"}, {"formula": "MgIn", "space_group": "P4/mmm", "share_of_atoms": 0.4, "formation_energy_eV_per_atom": -0.136, "structure_is_from": "the Materials Project"}, {"formula": "Mg6PdIn2", "space_group": "P-62m", "share_of_atoms": 0.129, "formation_energy_eV_per_atom": -0.283, "structure_is_from": "OQMD"}], "energy_above_that_mixture_meV_per_atom": 11}, "structure": {"cell": {"a": 3.201, "c": 20.718}, "sites": [["Mg", "1a", 0, 0, 0], ["Mg", "2g", 0, 0, 0.2128], ["Mg", "2g", 0, 0, 0.4256], ["Pd", "1d", 0.5, 0.5, 0.5], ["In", "2h", 0.5, 0.5, 0.1066], ["In", "2h", 0.5, 0.5, 0.3181]], "relaxed_in": "r²SCAN", "before_relaxation": {"source": "a calculated one from the Alexandria database", "space_group": "P4/mmm", "cell": {"a": 3.483, "c": 17.94}, "sites": [["Mg", "1a", 0, 0, 0], ["Mg", "2g", 0, 0, 0.2167], ["Mg", "2g", 0, 0, 0.4217], ["Pd", "1d", 0.5, 0.5, 0.5], ["In", "2h", 0.5, 0.5, 0.1083], ["In", "2h", 0.5, 0.5, 0.3201]]}}, "notes_on_the_results": {"notes": ["DFT reaches this structure both by itself and after a learned potential has taken the relaxation's first steps. No distortion of lower symmetry was looked for, except any that an order of spins or orbitals brings, so the crystal may be unstable against one.", "The crystal's relaxation moved far from the starting structure.", "The relaxed crystal is itself among the listed phases, one from Alexandria.", "No moments survive from a start with parallel spins."]}, "run_times": {"relaxation_and_ground_state": ["The learned potential PET-MAD, first guess at the structure, which DFT may not use (10 atoms): 16 s on 4 vCPUs (AMD EPYC).", "r²SCAN single point, 5 runs (10 atoms): from 9 s (144 k-points, light settings) to 20 s (484 k-points) on 4 vCPUs (AMD EPYC), summing to 66 s.", "r²SCAN relaxation, 4 runs (10 atoms): from 13 s (484 k-points, 5 steps) to 25 s (196 k-points, 18 steps) on 16 vCPUs (AMD EPYC), summing to 72 s.", "r²SCAN relaxation (10 atoms, 64 k-points, 5 steps): 16 s on 4 vCPUs (AMD EPYC).", "r²SCAN single point with band energies (10 atoms, 200 k-points, bands at 126 k-points): 9 s on 16 vCPUs (AMD EPYC).", "Together these used 28 vCPU-minutes."]}}